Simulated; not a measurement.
{"formula": "Na3Tl3CrO8", "space_group": "R-3m", "property": "band gap", "method": {"name": "HSE06, without phonons or spin–orbit coupling, but for the values that name the coupling", "program": "dft", "known_error": "In our tests on 44 magnetic insulators of 3d metals, HSE06 missed the measured gap, mostly an edge of absorption, by 0.7 eV on average, and was usually too wide."}, "notes": ["Whether the gap is direct is judged in the zone of the magnetic cell, which is twice as large as the crystal's primitive cell and folds its bands.", "HSE06 can hold up moments and open a false gap in a compound that is really a metal, as many with one d electron or a mixed valence are.", "That is with the moments along c, and is only an estimate, since a magnet's band edges may be other states in the two methods.", "The remaining notes are on the crystal's structure and ground state.", "r²SCAN can choose the wrong magnetic order, or give one to a crystal that really has none."], "structure": {"cell": {"a": 6.558, "c": 16.366}, "sites": [["Na", "9d", 0.5, 0, 0.5], ["Tl", "9e", 0.5, 0, 0], ["Cr", "3a", 0, 0, 0], ["O", "6c", 0, 0, 0.258], ["O", "18h", 0.1424, 0.8576, 0.0662]], "relaxed_in": "r²SCAN", "starting_structure": "a calculated one from the Alexandria database"}, "values": {"band_gap_eV": 1.69, "gap_type": "direct", "least_direct_gap_eV": 1.69, "band_gap_with_spin_orbit_eV": 1.69}, "ground_state": {"method": "r²SCAN", "program": "dft", "energy_above_hull_meV_per_atom": 137, "band_gap_eV": 0.28, "band_gap_with_spin_orbit_eV": 0.28, "magnetic_order": "antiferromagnetic"}, "notes_on_the_results": {"notes": ["Spin–orbit coupling doesn't change the gap in r²SCAN on this structure, and so is taken not to change HSE06's.", "The coupling changes the ground state's gap by at most a third, and on average narrows its direct gaps by under a third of the least one, so the bands are taken not to be inverted by it."]}, "run_times": {"this_property": ["HSE06 single point with band energies (30 atoms, 24 k-points, bands at 4 k-points, spin-polarised): 87 s on 16 vCPUs (AMD EPYC)."]}}